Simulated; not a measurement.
{"material": "amorphous Zr₀.₉Si₀.₁O₁.₇₁N₀.₁₉ on monolayer WS₂", "family": "amorphous insulators on monolayer channels", "design": {"channel": "WS2", "host": "Zr", "guest": "Si", "share": 0.1, "nitrogen": 0.1}, "what": "one periodic stack of amorphous Zr₀.₉Si₀.₁O₁.₇₁N₀.₁₉ and monolayer WS₂, with two interfaces", "formula": "W12Zr35H8N8O70S24Si4", "method": "A stack is periodic, with one perfect trigonal prismatic sheet of 12 formula units between the two faces of a film of the insulator. The film was melted and quenched alone by the learned potential PET-MAD, with every mass set to 25 u, and four hydrogens on each face, which extra anions balance (two H₂O in an oxide). Restraints kept it within 21 Å, the anions apart, and each hydrogen on an anion near its face. That potential, with D3's dispersion, laid the sheet on the film and set the stack's height. Then r²SCAN+rVV10 relaxed its atoms for up to about eight steps at Γ, and r²SCAN at one other k-point lined up the sheet and the film's middle by the potentials at their atoms. The insulator's edges are medians over 6 cells of the glass alone, which PET-MAD quenched and r²SCAN relaxed. They are from PBE0 with 1/ε∞ of exact exchange, in one snapshot of PET-MAD's zero-point and 300 K vibrations. The sheet is cut from the 2H crystal, as r²SCAN+rVV10 relaxes that. Its edges are the free sheet's in HSE06, each moved as spin–orbit coupling moves r²SCAN's. The code is our DFT code, but for the crystal, the spin–orbit shifts and the glass's ε∞, which are VASP's.", "check_against_measurements": {"summary": "This method failed its check, against 20 barriers for holes by photoemission on MoS₂ and WS₂ of one or more layers. A change of insulator was 1.31 eV off (root mean square), where 0.5 was allowed and predicting no change gives 1.28. The values were 1.0 eV off, and the worst, one each of TiO₂ and ZnO, 2.5 eV. Three changes of channel on silica were 0.95 eV off, against 0.57. Six conduction edges by internal photoemission were from 0.4 eV too low to 1.4 eV too high. These figures are from before hydrogen was tethered to the anions in the melt. The channel's gap, which the barrier for electrons subtracts, is unchecked, as are the density, the permittivity and the bonds.", "properties": {}}, "caveats": ["The barriers rest on the dipoles of the film's faces, which the potential and the assumed amount of hydrogen set, and the standard errors leave that out. The potential feels no long-range field, and nothing keeps a film unpolarised. So a stack's barriers are for the film's middle, between faces whose own can differ by 2 eV. An insulator that is grown on a sheet may meet it quite differently, and its screening of the sheet's gap isn't included.", "A stack has a gap if r²SCAN gives it over 0.3 eV at its one k-point. The others are averaged in, and the mean is unsound if they are the majority.", "By our own rule, a cell is partly crystallised if its cations' strongest Bragg peak is over half a perfect crystal's. Glassy ones have 0.15 to 0.4 of it, and some lie between.", "The hybrid's gaps of these glasses can miss those of real films by about 2 eV either way. Silica's is 9.9 eV against a measured 8.9 (Afanas'ev and Stesmans, 2000).", "The quick quench leaves defects in some films, such as molecules of water, or silicon with under four anions."], "against_photoemission": "This very pair wasn't compared. In the check's ZrO₂ on monolayer WS₂, the barrier for holes is 0.57 eV below one group's measured value. Nitrogen moves the valence edge, and this design may miss by another amount.", "this_stack": {"electron_barrier_ev": 1.122, "hole_barrier_ev": 1.936, "r2scan_gap_at_one_k_point_ev": 2.408}, "mean_of_all_stacks": {"electron_barrier_ev": 1.427, "hole_barrier_ev": 1.63, "percent_with_a_gap": 100.0}, "partly_crystallised": false, "strongest_bragg_peak_of_the_cations": 0.309, "closest_pair_across_without_hydrogen": {"atoms": "S–O", "angstrom": 2.98}, "hydrogens_on_no_anion": 0, "oxygens_with_two_or_more_hydrogens": 0, "silicons_with_under_four_anions": 0, "quench_ps": 13.8, "structure_from_learned_potential": {"lattice_angstrom": [[10.97, 0.0, 0.0], [-5.485, 9.5, 0.0], [0.0, 0.0, 23.467]], "sites_fractional": [["W", 0.1589, 0.6478, 0.0689], ["S", 0.8255, 0.3142, 0.003], ["S", 0.8257, 0.3144, 0.136], ["W", 0.3254, 0.9809, 0.0699], ["S", 0.992, 0.6477, 0.0026], ["S", 0.9935, 0.6478, 0.1358], ["W", 0.159, 0.1479, 0.0697], ["S", 0.8253, 0.8132, 0.0023], ["S", 0.8245, 0.8148, 0.1355], ["W", 0.3251, 0.4809, 0.0695], ["S", 0.9933, 0.1478, 0.0027], ["S", 0.9893, 0.1444, 0.1345], ["W", 0.4916, 0.8139, 0.0689], ["S", 0.1586, 0.4804, 0.0024], ["S", 0.1578, 0.4812, 0.1359], ["W", 0.4919, 0.3143, 0.0699], ["S", 0.1576, 0.9807, 0.0041], ["S", 0.158, 0.9808, 0.1365], ["W", 0.6587, 0.6475, 0.0693], ["S", 0.3256, 0.3139, 0.0031], ["S", 0.325, 0.3147, 0.1363], ["W", 0.8244, 0.9796, 0.0681], ["S", 0.4918, 0.6473, 0.0027], ["S", 0.4921, 0.6485, 0.1357], ["W", 0.6589, 0.1477, 0.0696], ["S", 0.3256, 0.8155, 0.0026], ["S", 0.3258, 0.8142, 0.1359], ["W", 0.8261, 0.4816, 0.0695], ["S", 0.4926, 0.1483, 0.0037], ["S", 0.4919, 0.1475, 0.136], ["W", 0.9911, 0.813, 0.0697], ["S", 0.6584, 0.4803, 0.0031], ["S", 0.6589, 0.4814, 0.1361], ["W", 0.9923, 0.3144, 0.0693], ["S", 0.658, 0.9815, 0.0022], ["S", 0.6586, 0.9799, 0.1348], ["Si", 0.0737, 0.3599, 0.7189], ["Zr", 0.6687, 0.174, 0.4367], ["Zr", 0.2539, 0.6563, 0.4448], ["O", 0.883, 0.4155, 0.5827], ["N", 0.2742, 0.8326, 0.4912], ["O", 0.3073, 0.5711, 0.2737], ["O", 0.6205, 0.9632, 0.4683], ["O", 0.5056, 0.1382, 0.8071], ["O", 0.865, 0.0224, 0.792], ["Zr", 0.0578, 0.2323, 0.4122], ["N", 0.661, 0.956, 0.69], ["O", 0.2051, 0.5891, 0.8324], ["O", 0.0676, 0.8878, 0.4789], ["O", 0.8301, 0.5297, 0.6875], ["O", 0.3031, 0.1678, 0.5394], ["Zr", 0.8082, 0.0418, 0.5131], ["Zr", 0.0212, 0.6812, 0.3088], ["O", 0.5428, 0.2847, 0.5976], ["O", 0.5458, 0.4443, 0.501], ["O", 0.9321, 0.4626, 0.284], ["O", 0.7247, 0.375, 0.4715], ["O", 0.767, 0.917, 0.388], ["O", 0.4736, 0.8347, 0.7908], ["O", 0.258, 0.2236, 0.4407], ["O", 0.5626, 0.3795, 0.736], ["Zr", 0.5524, 0.0137, 0.7487], ["Zr", 0.7118, 0.9429, 0.3081], ["Zr", 0.3162, 0.5422, 0.6327], ["O", 0.2571, 0.1318, 0.2665], ["O", 0.4171, 0.7862, 0.3913], ["O", 0.5611, 0.7277, 0.3273], ["O", 0.3679, 0.9936, 0.5978], ["O", 0.0865, 0.8319, 0.8225], ["Zr", 0.4172, 0.509, 0.3335], ["Zr", 0.043, 0.3958, 0.5355], ["O", 0.0501, 0.5648, 0.4833], ["O", 0.7376, 0.6644, 0.4111], ["O", 0.6689, 0.3111, 0.3741], ["Zr", 0.8154, 0.7942, 0.5754], ["O", 0.5237, 0.9084, 0.2626], ["Zr", 0.3443, 0.2877, 0.7219], ["Zr", 0.7704, 0.1383, 0.6376], ["O", 0.0206, 0.9009, 0.7087], ["Zr", 0.1059, 0.164, 0.6131], ["Zr", 0.3521, 0.7577, 0.3081], ["O", 0.1767, 0.4217, 0.4622], ["O", 0.5737, 0.1945, 0.2657], ["O", 0.1666, 0.2969, 0.6889], ["O", 0.2111, 0.7971, 0.2749], ["O", 0.9294, 0.3377, 0.6864], ["O", 0.872, 0.2312, 0.4655], ["O", 0.6755, 0.0865, 0.3575], ["Zr", 0.5874, 0.7596, 0.4284], ["O", 0.1024, 0.7173, 0.7151], ["O", 0.41, 0.4924, 0.7674], ["O", 0.7798, 0.1265, 0.252], ["O", 0.086, 0.7553, 0.6098], ["O", 0.4534, 0.535, 0.4189], ["O", 0.4404, 0.4558, 0.6534], ["Zr", 0.3363, 0.3724, 0.4987], ["Zr", 0.3407, 0.6337, 0.7722], ["Zr", 0.2865, 0.0424, 0.4598], ["O", 0.2102, 0.3466, 0.344], ["O", 0.95, 0.2754, 0.3508], ["Si", 0.5947, 0.8144, 0.6452], ["O", 0.6429, 0.1855, 0.6861], ["Zr", 0.2719, 0.0049, 0.8137], ["N", 0.276, 0.1394, 0.652], ["Zr", 0.9235, 0.8787, 0.4179], ["O", 0.8938, 0.1844, 0.8795], ["Zr", 0.8457, 0.9201, 0.7199], ["O", 0.6659, 0.11, 0.5615], ["O", 0.3307, 0.0321, 0.894], ["O", 0.7622, 0.8281, 0.4931], ["O", 0.1612, 0.6063, 0.3589], ["Zr", 0.1923, 0.9127, 0.6698], ["O", 0.8634, 0.5, 0.7983], ["N", 0.1872, 0.5337, 0.7037], ["Zr", 0.0981, 0.4244, 0.2965], ["O", 0.9807, 0.0719, 0.469], ["O", 0.9407, 0.1963, 0.5725], ["O", 0.8809, 0.9558, 0.2707], ["Zr", 0.5944, 0.5801, 0.7134], ["O", 0.0311, 0.3012, 0.7827], ["Zr", 0.7084, 0.4145, 0.551], ["O", 0.1546, 0.5627, 0.5896], ["Zr", 0.7568, 0.2656, 0.3055], ["O", 0.3549, 0.0599, 0.3808], ["O", 0.0675, 0.2729, 0.2431], ["O", 0.8365, 0.6319, 0.5464], ["O", 0.7535, 0.1845, 0.7845], ["Si", 0.3855, 0.1526, 0.5962], ["Zr", 0.7361, 0.3577, 0.7406], ["Zr", 0.9475, 0.6969, 0.769], ["O", 0.3433, 0.9662, 0.7315], ["O", 0.4861, 0.1007, 0.4837], ["Zr", 0.0763, 0.1174, 0.2833], ["N", 0.7088, 0.7438, 0.6523], ["O", 0.4781, 0.6884, 0.6956], ["O", 0.707, 0.916, 0.585], ["O", 0.7686, 0.718, 0.7629], ["Zr", 0.0707, 0.7333, 0.5242], ["N", 0.5116, 0.4, 0.3347], ["O", 0.4499, 0.763, 0.604], ["O", 0.4304, 0.7037, 0.4932], ["Zr", 0.4266, 0.1924, 0.3144], ["Zr", 0.6231, 0.4624, 0.4166], ["Si", 0.8854, 0.1724, 0.8107], ["O", 0.9315, 0.0904, 0.6674], ["O", 0.2472, 0.1583, 0.7845], ["O", 0.0103, 0.789, 0.3714], ["Zr", 0.0215, 0.5611, 0.655], ["N", 0.2186, 0.3667, 0.5702], ["N", 0.8668, 0.6768, 0.2586], ["Zr", 0.468, 0.9122, 0.5349], ["O", 0.046, 0.0634, 0.3664], ["O", 0.9989, 0.9608, 0.5839], ["H", 0.8699, 0.1594, 0.2333], ["H", 0.5339, 0.9956, 0.2475], ["H", 0.8439, 0.7556, 0.257], ["H", 0.8078, 0.6025, 0.2295], ["H", 0.1165, 0.5559, 0.8509], ["H", 0.8995, 0.2659, 0.8972], ["H", 0.5487, 0.1602, 0.8442], ["H", 0.2694, 0.9739, 0.924]]}, "structure_after_r2scan": {"lattice_angstrom": [[10.97, 0.0, 0.0], [-5.485, 9.5, 0.0], [0.0, 0.0, 23.467]], "sites_fractional": [["W", 0.1508, 0.6068, 0.0712], ["S", 0.8176, 0.2735, 0.0048], ["S", 0.8183, 0.2753, 0.1377], ["W", 0.3177, 0.94, 0.0719], ["S", 0.9844, 0.607, 0.0041], ["S", 0.9848, 0.6075, 0.1382], ["W", 0.1515, 0.107, 0.0716], ["S", 0.8173, 0.7725, 0.0038], ["S", 0.8171, 0.7735, 0.1378], ["W", 0.3173, 0.44, 0.0718], ["S", 0.9853, 0.1069, 0.0044], ["S", 0.9829, 0.1041, 0.1375], ["W", 0.4842, 0.7734, 0.0712], ["S", 0.1509, 0.4398, 0.0045], ["S", 0.1501, 0.4404, 0.1385], ["W", 0.4842, 0.2733, 0.0722], ["S", 0.1505, 0.9399, 0.0053], ["S", 0.1499, 0.9395, 0.1388], ["W", 0.6508, 0.6069, 0.0711], ["S", 0.3182, 0.2736, 0.005], ["S", 0.3175, 0.2739, 0.1389], ["W", 0.8173, 0.9391, 0.0706], ["S", 0.4835, 0.6063, 0.0045], ["S", 0.4846, 0.6072, 0.1384], ["W", 0.6509, 0.1066, 0.0719], ["S", 0.3174, 0.7738, 0.0044], ["S", 0.3178, 0.7728, 0.1383], ["W", 0.8181, 0.4412, 0.0712], ["S", 0.4853, 0.1076, 0.0056], ["S", 0.4838, 0.1058, 0.1389], ["W", 0.9836, 0.7729, 0.0713], ["S", 0.6503, 0.4395, 0.0046], ["S", 0.6515, 0.4409, 0.1383], ["W", 0.9847, 0.2733, 0.0714], ["S", 0.6505, 0.9406, 0.0043], ["S", 0.6514, 0.9391, 0.138], ["Si", 0.0822, 0.372, 0.717], ["Zr", 0.6673, 0.1918, 0.435], ["Zr", 0.2425, 0.6832, 0.4464], ["O", 0.8817, 0.4234, 0.5842], ["N", 0.2745, 0.8613, 0.4959], ["O", 0.2959, 0.5806, 0.2751], ["O", 0.62, 0.9856, 0.4677], ["O", 0.5207, 0.1613, 0.8059], ["O", 0.8786, 0.0365, 0.788], ["Zr", 0.0571, 0.2567, 0.4123], ["N", 0.6683, 0.9699, 0.6883], ["O", 0.2248, 0.6127, 0.8378], ["O", 0.0724, 0.9001, 0.4618], ["O", 0.8303, 0.538, 0.69], ["O", 0.2846, 0.153, 0.5454], ["Zr", 0.8111, 0.0578, 0.5104], ["Zr", 0.0126, 0.6886, 0.3087], ["O", 0.5394, 0.2943, 0.5977], ["O", 0.5533, 0.4609, 0.5007], ["O", 0.9509, 0.4681, 0.2767], ["O", 0.7311, 0.3899, 0.4709], ["O", 0.7613, 0.9253, 0.384], ["O", 0.4903, 0.8483, 0.7911], ["O", 0.2608, 0.2509, 0.4467], ["O", 0.5617, 0.3887, 0.7348], ["Zr", 0.5656, 0.0267, 0.7499], ["Zr", 0.7016, 0.9575, 0.3043], ["Zr", 0.3179, 0.5494, 0.6346], ["O", 0.2657, 0.1291, 0.2687], ["O", 0.406, 0.8094, 0.3913], ["O", 0.5471, 0.7476, 0.3276], ["O", 0.38, 0.0046, 0.6038], ["O", 0.088, 0.8493, 0.8201], ["Zr", 0.4201, 0.5314, 0.3352], ["Zr", 0.0457, 0.4135, 0.5362], ["O", 0.0497, 0.5947, 0.491], ["O", 0.7998, 0.6725, 0.4043], ["O", 0.6771, 0.3343, 0.3718], ["Zr", 0.8007, 0.7999, 0.5692], ["O", 0.5079, 0.9303, 0.2659], ["Zr", 0.3452, 0.2999, 0.722], ["Zr", 0.7794, 0.1535, 0.6358], ["O", 0.0217, 0.9044, 0.7066], ["Zr", 0.1173, 0.1721, 0.6053], ["Zr", 0.3339, 0.7667, 0.3069], ["O", 0.1779, 0.4557, 0.4622], ["O", 0.587, 0.2227, 0.263], ["O", 0.1744, 0.3144, 0.6822], ["O", 0.1904, 0.7905, 0.2663], ["O", 0.9382, 0.347, 0.6851], ["O", 0.874, 0.2477, 0.4649], ["O", 0.6775, 0.1058, 0.357], ["Zr", 0.5754, 0.7928, 0.426], ["O", 0.1046, 0.7242, 0.7169], ["O", 0.4129, 0.5018, 0.7669], ["O", 0.7885, 0.1441, 0.2528], ["O", 0.0962, 0.7675, 0.6106], ["O", 0.4815, 0.5716, 0.4206], ["O", 0.4452, 0.4654, 0.6529], ["Zr", 0.3512, 0.4203, 0.4927], ["Zr", 0.3507, 0.6475, 0.7739], ["Zr", 0.2924, 0.0681, 0.4608], ["O", 0.2186, 0.3945, 0.3553], ["O", 0.9506, 0.2994, 0.3523], ["Si", 0.596, 0.8259, 0.6445], ["O", 0.6541, 0.2, 0.6873], ["Zr", 0.2785, 0.0127, 0.8139], ["N", 0.2751, 0.1434, 0.6547], ["Zr", 0.9262, 0.8981, 0.4071], ["O", 0.9161, 0.199, 0.8781], ["Zr", 0.8529, 0.932, 0.7159], ["O", 0.6743, 0.1321, 0.5614], ["O", 0.3396, 0.0138, 0.8929], ["O", 0.7471, 0.8335, 0.4874], ["O", 0.1483, 0.6511, 0.3645], ["Zr", 0.1999, 0.9186, 0.6724], ["O", 0.861, 0.513, 0.8001], ["N", 0.1935, 0.5471, 0.7069], ["Zr", 0.0971, 0.4061, 0.2897], ["O", 0.974, 0.079, 0.4633], ["O", 0.9499, 0.2088, 0.5691], ["O", 0.8493, 0.9356, 0.267], ["Zr", 0.5995, 0.5908, 0.7115], ["O", 0.0461, 0.3122, 0.781], ["Zr", 0.706, 0.4213, 0.5508], ["O", 0.1559, 0.5656, 0.5944], ["Zr", 0.7682, 0.2902, 0.3041], ["O", 0.3729, 0.0942, 0.3839], ["O", 0.068, 0.234, 0.2527], ["O", 0.8352, 0.6424, 0.5477], ["O", 0.7658, 0.1981, 0.7864], ["Si", 0.3852, 0.1579, 0.5989], ["Zr", 0.7327, 0.3657, 0.7444], ["Zr", 0.9467, 0.7074, 0.7687], ["O", 0.3514, 0.9702, 0.7345], ["O", 0.4906, 0.123, 0.4869], ["Zr", 0.0619, 0.054, 0.2819], ["N", 0.7073, 0.7529, 0.6487], ["O", 0.4832, 0.6998, 0.6956], ["O", 0.7036, 0.9307, 0.5821], ["O", 0.7698, 0.7315, 0.7606], ["Zr", 0.065, 0.7667, 0.5251], ["N", 0.5141, 0.4215, 0.3359], ["O", 0.4505, 0.7728, 0.6044], ["O", 0.4229, 0.725, 0.4931], ["Zr", 0.4402, 0.2161, 0.3135], ["Zr", 0.6424, 0.4871, 0.415], ["Si", 0.8994, 0.1847, 0.8094], ["O", 0.9413, 0.0958, 0.661], ["O", 0.257, 0.1687, 0.7847], ["O", 0.0213, 0.8662, 0.3368], ["Zr", 0.021, 0.5702, 0.6558], ["N", 0.2275, 0.3818, 0.5659], ["N", 0.8344, 0.6393, 0.2619], ["Zr", 0.4697, 0.9306, 0.5374], ["O", 0.0472, 0.0995, 0.3617], ["O", 0.9931, 0.9564, 0.5739], ["H", 0.8823, 0.166, 0.2398], ["H", 0.5214, 0.0191, 0.2506], ["H", 0.7914, 0.7031, 0.2626], ["H", 0.7785, 0.5576, 0.2351], ["H", 0.1353, 0.5453, 0.8532], ["H", 0.8896, 0.2579, 0.8987], ["H", 0.557, 0.17, 0.8442], ["H", 0.2835, 0.9369, 0.9187]]}, "definitions": "The barrier for holes is the channel's valence edge less the insulator's, and that for electrons is the insulator's conduction edge less the channel's. By our own rule, the glass's valence edge passes over one filled level for every 20 anions, which in oxides usually puts it 0.2 to 0.7 eV under the highest, and with nitrogen can put it further. Its conduction edge passes over up to as many empty levels that are spread over fewer than ten atoms.", "run_times": ["r²SCAN and HSE06 on the channel in our DFT code, 2 runs (3 to 12 atoms): 22 to 28 s each on 16 vCPUs (AMD EPYC, Intel Xeon).", "melt, quench and vibrations of the glass with PET-MAD, 6 runs (102 atoms): 2,022 to 2,582 s each on 4 vCPUs (AMD EPYC).", "r²SCAN relaxation of the glass in our DFT code, 6 runs (102 atoms): 144 to 319 s each on 16 vCPUs (AMD EPYC, Intel Xeon).", "levels of the glass in our DFT code, once with HSE06 and twice with dielectric-dependent PBE0, 6 runs (102 atoms): 202 to 369 s each on 16 vCPUs (AMD EPYC).", "melt and quench of the film with PET-MAD, 16 runs (125 atoms): 2,022 to 3,255 s each on 4 vCPUs (AMD EPYC).", "relaxation of the sheet on the film with PET-MAD and D3, 16 runs (161 atoms): 455 to 691 s each on 4 vCPUs (AMD EPYC).", "r²SCAN+rVV10 relaxation of the stack in our DFT code, 16 runs (161 atoms): 67 to 342 s each on 16 vCPUs (AMD EPYC, Intel Xeon)."]}